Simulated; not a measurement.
{"formula": "V2C", "space_group": "P-3m1", "property": "dilute substitutional solute", "of": {"solute": "Cu"}, "method": {"name": "r²SCAN supercell, relaxed in a fixed cell and corrected for its strain", "program": "dft", "known_error": "In pure non-magnetic metals, plain r²SCAN missed 22 measured heats of solution by 0.13 eV on average and up to 0.5, 32 changes of volume by 0.6 Å³ and up to 3.8, with transition metals' the worst, and 18 bindings with a vacancy by 0.07 eV and up to 0.2, and all three heats at saturation were 0.3 to 0.7 eV too high; no compound was checked."}, "notes": ["One atom of Cu took the place of one of V or C in a supercell of 72 atoms that repeats every 10.0 Å, and the atoms were relaxed in the fixed cell. Each of two unlike sites was calculated.", "The remaining notes are on the crystal's structure and ground state.", "A real form can lie above another if it is made at high pressure or temperature. DFT can also misrank two forms, as r²SCAN puts rutile above anatase, and hcp Co above bcc."], "caution": "Some of these results are doubtful; see the notes after them.", "structure": {"cell": {"a": 2.877, "c": 4.502}, "sites": [["V", "2d", "1/3", "2/3", 0.2543], ["C", "1a", 0, 0, 0]], "relaxed_in": "r²SCAN", "starting_structure": "a calculated one from the Materials Project"}, "values": {"replaces": "V", "heat_of_solution_from_its_element_eV": 2.37, "chemical_potential_of_the_replaced_atom_for_that_heat_from_its_element_eV": -0.28, "heat_of_solution_at_saturation_eV": 2.37, "change_of_volume_Å3_per_solute_atom": -0.1}, "ground_state": {"method": "r²SCAN", "program": "dft", "energy_above_hull_meV_per_atom": 12, "magnetic_order": "none"}, "notes_on_the_results": {"notes": ["Its heat of solution on V is 2.37 eV, counted from fcc Cu (space group Fm-3m). That is for the growth of the host that favours the solute most, with a chemical potential, counted from the element at 0 K, of −0.28 eV for V, in equilibrium with solid V₆C₅ from the Materials Project. The heat would be 3.68 eV on C, in the growth that favours each. So those differences needn't be site preferences. The Cu prefers the site of V to that of C by 1.87 eV where the host is grown poorest in V, and the site of V to that of C by 1.02 eV where it is poorest in C. None of the compounds of Cu that were calculated would form first in that growth, so the heat at saturation is the same. The higher the heat at saturation, the less dissolves.", "With the Cu on V, relaxing moves the nearest atoms: 3 C by 0.05 Å outwards. The Cu ends 0.05 Å off the site, and as nearest neighbours has 3 C at 2.10 Å. By the cell's stress and the host's bulk modulus, each atom of Cu would hardly change the crystal's volume, by −0.1 Å³. The Cu has next to no moment.", "On C the Cu would change the volume by +9.4 Å³, ends 1.15 Å off the site, and has 3 V at 2.16 Å.", "No site between the atoms was calculated. Each cell was relaxed again after the Cu had been pushed 0.3 Å off its place, so that no symmetry could hold it. That lowered the cell's energy by 0.43 eV for the lone Cu on C, and the results above are for that form. A lower form may still have been missed. Zero-point motion and the entropy of vibrations are left out.", "The remaining notes are on the crystal's structure and ground state.", "The crystal lies 12 meV per atom above another structure of this formula, one built by analogy with a form of Nb₂C, in space group Pnma."]}, "run_times": {"this_property": ["Choice of a supercell: 6 s on 16 vCPUs (AMD EPYC).", "r²SCAN single point (3 atoms, 5,184 k-points): 12 s on 4 vCPUs (AMD EPYC).", "r²SCAN single point, 2 runs (3 atoms, 5,184 k-points): 14 to 15 s each on 4 vCPUs (AMD EPYC).", "r²SCAN single point, 6 runs (72 atoms): from 30 s (25 k-points, spin-polarised) to 5.3 min (6×6×6 k-mesh) on 16 vCPUs (AMD EPYC), summing to 12 min.", "r²SCAN relaxation in a fixed cell, 7 runs (72 atoms, 25 k-points): from 20 s (4 steps) to 2.4 min (9 steps) on 16 vCPUs (AMD EPYC), summing to 8.0 min.", "Together these used 5.5 vCPU-hours.", "Its runs, timed or not, include those on the perfect crystal, but not any shared ones behind its elements' energies and its competing phases."]}}